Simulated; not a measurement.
{"formula": "FeF2", "space_group": "C2/m", "property": "relaxed structure and formation energy", "method": {"name": "r²SCAN+U (U = 2.5 eV on Fe)", "program": "dft", "known_error": "On oxides and halides with a U in our tests, it missed measured formation enthalpies by 0.03 eV per atom and volumes by 1% on average. Its competing phases and elements may have used any of our builds. Put on one zero, their energies agreed within 0.13 meV per atom in nine of ten, but about one magnetic run in fifty ended in another state."}, "notes": ["A learned potential took the relaxation's first steps, and DFT finished it. No distortion of lower symmetry was looked for, except any that an order of spins or orbitals brings, so the crystal may be unstable against one.", "The hull is built from a list of measured and predicted phases of these elements, in the same method. Most of those were relaxed by a learned potential and then loosely by DFT, which in a few left the potential's cell as it was.", "The energies of the metals with a U, and of O₂, F₂ and Cl₂, each have a shift that is fitted to measured formation enthalpies.", "In our tests on fluorides of Cr and Co, the method favoured the metal's higher valence by about 0.2 eV per metal atom, which bears on the energy above the hull.", "A label such as Fe1 counts that element's sites, in the structure's order.", "The formation energy is relative to Fe's fitted energy and F₂'s fitted energy.", "In our tests on five chlorides and bromides, the gap in r²SCAN with a U was up to 1.5 eV too narrow. We have tested no fluoride, whose gap may be several eV too narrow.", "r²SCAN+U can choose the wrong magnetic order, or give one to a crystal that really has none."], "caution": "Some of these results are doubtful; see the notes after them.", "values": {"formation_energy_eV_per_atom": -2.498, "energy_above_hull_meV_per_atom": 39, "band_gap_eV": 2.8, "gap_is_direct": false, "least_direct_gap_eV": 3.08, "density_g_per_cm3": 4.08, "volume_Å3_per_atom": 12.72, "magnetic_order": "ferrimagnetic", "kind_of_order_is_decided_in_this_method": true, "net_moment_μB_per_formula_unit": 1.33, "dimensions_of_bonding": 3, "is_polar": false, "nearest_neighbours_Å": {"Fe–F": 1.99}, "neighbours": {"Fe1": "6 F (2 at 1.99 and 4 at 2.13 Å) [FeF₆ octahedron, angles 77 to 103°]", "Fe2": "6 F at 1.99 to 2.14 Å [FeF₆ octahedron, angles 77 to 103°]", "F1": "3 Fe (1 at 1.99 and 2 at 2.13 Å)", "F2": "3 Fe (1 at 2.02 and 2 at 2.14 Å)", "F3": "3 Fe (1 at 1.99 and 2 at 2.13 Å)"}, "shortest_distances_of_other_pairs_Å": {"Fe–Fe": 3.2}, "lowest_mixture_of_other_formulas": [{"formula": "FeF3", "space_group": "R-3c", "share_of_atoms": 0.889, "formation_energy_eV_per_atom": -2.638, "structure_is_from": "the Materials Project"}, {"formula": "Fe", "share_of_atoms": 0.111}], "energy_above_that_mixture_meV_per_atom": -153}, "measured": ["Measured on FeF2 (rutile, P42/mnm): density 4.28 g/cm³.", "Measured on FeF2 (rutile, P42/mnm): formation enthalpy -168 kcal/mol.", "Measured on FeF2 (P42/mnm): formation enthalpy -711.3 kJ/mol (298 K).", "Measured on FeF2 (amorphous): saturation moment per atom 1.3 μB (film, approximate; saturated at high field, below 21 K, magnetization).", "Measured on FeF2 (P42/mnm): volume 12.16 Å³/atom (diffraction).", "Measured on FeF2 (P42/mnm): volume 12.17 Å³/atom (diffraction)."], "structure": {"cell": {"a": 14.701, "b": 3.327, "c": 4.701, "beta": 95.23}, "sites": [["Fe", "2a", 0, 0, 0], ["Fe", "4i", 0.3405, 0, 0.4551], ["F", "4i", 0.0912, 0, 0.3408], ["F", "4i", 0.2378, 0, 0.7141], ["F", "4i", 0.4311, 0, 0.1647]], "relaxed_in": "r²SCAN+U (U = 2.5 eV on Fe)", "before_relaxation": {"source": "a calculated one from the Alexandria database", "space_group": "C2/m", "cell": {"a": 15.152, "b": 3.328, "c": 4.777, "beta": 92.22}, "sites": [["Fe", "2a", 0, 0, 0], ["Fe", "4i", 0.3417, 0, 0.4802], ["F", "4i", 0.0964, 0, 0.3099], ["F", "4i", 0.2289, 0, 0.7064], ["F", "4i", 0.4367, 0, 0.1932]]}}, "notes_on_the_results": {"notes": ["Through its 6 F, Fe1 shares edges with 2 Fe, and corners with 8 Fe (Fe–F–Fe 128°). Through its 6 F, Fe2 shares edges with 4 Fe, and corners with 4 Fe (Fe–F–Fe 128°).", "The crystal lies 39 meV per atom above another structure of this formula, a measured one (COD 9007536) in space group P4_2/mnm. That structure has a formation energy of −2.537 eV per atom and 12.3 Å³ per atom, and is listed with 6 atoms in its primitive cell. On its own mesh of k-points, that structure's gap is 2.9 eV in r²SCAN+U (a full calculation may find another magnetic order, and a gap that differs by about 1 eV).", "The lowest calculated mixture of competing phases rests on the fitted energy of Fe, with which that metal's compounds are usually off by 0.1 eV for each of its atoms, and seldom by over 0.3. Alloys and other metal-rich compounds of Fe are left out in r²SCAN+U, and one of them might lower the mixture.", "Occupations of the d shells' natural orbitals, out of 1 for each spin, with U = 2.5 eV on Fe: Fe1, majority 1.00 × 4, 0.99 and minority 0.99, 0.10, 0.06, 0.03 × 2; Fe2, majority 1.00 × 4, 0.99 and minority 0.99, 0.10, 0.06, 0.03 × 2.", "The electrons with a U may settle in several states, and this is the lowest that a search found in this cell.", "The band gap runs from the top of the valence bands at a point near k = (0.83, 0.3, −0.24) in the minority spin to the bottom of the conduction bands at Γ in the other. The least direct gap within one spin lies at Γ. Here k is in the reciprocal axes of the conventional cell."]}, "run_times": {"relaxation_and_ground_state": ["The learned potential PET-OMat, first guess at the structure, which DFT may not use (9 atoms): 13 s on 4 vCPUs (AMD EPYC).", "r²SCAN+U single point, 17 runs: from 6 s (9 atoms, 48 k-points, spin-polarised, light settings) to 17 s (18 atoms, 40 k-points, spin-polarised, light settings) on 4 vCPUs (AMD EPYC), summing to 3.6 min.", "r²SCAN+U single point, 7 runs (spin-polarised): from 8 s (18 atoms, 50 k-points, light settings) to 17 s (18 atoms, 168 k-points) on 16 vCPUs (AMD EPYC), summing to 80 s.", "r²SCAN+U search for the lowest filling of the orbitals, 2 runs (9 atoms, 25 k-points, spin-polarised, light settings): 9 to 41 s each on 4 vCPUs (AMD EPYC).", "r²SCAN+U relaxation, 2 runs (spin-polarised): 13 s (9 atoms, 80 k-points, 8 steps) and 28 s (18 atoms, 168 k-points, 4 steps) on 16 vCPUs (AMD EPYC).", "r²SCAN+U single point with band energies, 2 runs (9 atoms, 336 k-points, spin-polarised): 9 s (bands at 20 k-points) and 15 s (bands at 148 k-points) on 16 vCPUs (AMD EPYC).", "Together these used 57 vCPU-minutes."]}}